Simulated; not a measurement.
{"formula": "CrTiAsO6", "space_group": "P-31c", "property": "relaxed structure and formation energy", "method": {"name": "r²SCAN+U (U = 1 eV on Cr and 1.4 eV on Ti)", "program": "dft", "known_error": "On oxides and halides with a U in our tests, it missed measured formation enthalpies by 0.03 eV per atom and volumes by 1% on average. Its competing phases and elements may have used any of our builds. Put on one zero, their energies agreed within 0.13 meV per atom in nine of ten, but about one magnetic run in fifty ended in another state."}, "notes": ["A learned potential took the relaxation's first steps, and DFT finished it. No distortion of lower symmetry was looked for, except any that an order of spins or orbitals brings, so the crystal may be unstable against one.", "The hull is built from a list of measured and predicted phases of these elements, in the same method. Most of those were relaxed by a learned potential and then loosely by DFT, which in a few left the potential's cell as it was.", "The energies of the metals with a U, and of O₂, F₂ and Cl₂, each have a shift that is fitted to measured formation enthalpies.", "The formation energy is relative to Cr's fitted energy, Ti's fitted energy, black As (not its usual form) and O₂'s fitted energy.", "Our list of phases has no other structure of this formula, so none was compared.", "Its gap is called direct or indirect in the zone of the magnetic cell, which is twice as large as the crystal's primitive cell and folds its bands.", "In our tests on oxides, the gap in r²SCAN with a U missed measured ones by 0.5 eV on average, and was about as often too wide as too narrow.", "r²SCAN+U can choose the wrong magnetic order, or give one to a crystal that really has none."], "values": {"formation_energy_eV_per_atom": -2.24, "energy_above_hull_meV_per_atom": 84, "band_gap_eV": 2.54, "gap_is_direct": false, "least_direct_gap_eV": 2.59, "density_g_per_cm3": 5.09, "volume_Å3_per_atom": 9.82, "magnetic_order": "antiferromagnetic", "kind_of_order_is_decided_in_this_method": true, "net_moment_μB_per_formula_unit": 0.0, "dimensions_of_bonding": 3, "is_polar": false, "nearest_neighbours_Å": {"As–O": 1.83, "Ti–O": 1.95, "Cr–O": 2.03}, "neighbours": {"Cr": "6 O at 2.03 Å [CrO₆ octahedron]", "Ti": "6 O at 1.95 Å [TiO₆ octahedron, angles 81 to 95°]", "As": "6 O at 1.83 Å [AsO₆ octahedron]", "O": "1 As at 1.83 Å, 1 Ti at 1.95 Å and 1 Cr at 2.03 Å"}, "shortest_distances_of_other_pairs_Å": {"Cr–Ti": 3.54}, "lowest_mixture_of_other_formulas": [{"formula": "CrAsO4", "space_group": "Pbcn", "share_of_atoms": 0.667, "formation_energy_eV_per_atom": -1.836, "structure_is_from": "our own calculations"}, {"formula": "TiO2", "space_group": "I4_1/amd", "share_of_atoms": 0.333, "formation_energy_eV_per_atom": -3.301, "structure_is_from": "the Materials Project"}], "energy_above_that_mixture_meV_per_atom": 84}, "structure": {"cell": {"a": 4.88, "c": 8.569}, "sites": [["Cr", "2b", 0, 0, 0], ["Ti", "2c", "1/3", "2/3", 0.25], ["As", "2d", "2/3", "1/3", 0.25], ["O", "12i", 0.0183, 0.3558, 0.6316]], "relaxed_in": "r²SCAN+U (U = 1 eV on Cr and 1.4 eV on Ti)", "before_relaxation": {"source": "a calculated one from the Alexandria database", "space_group": "P-31c", "cell": {"a": 4.944, "c": 8.732}, "sites": [["Cr", "2b", 0, 0, 0], ["Ti", "2c", "1/3", "2/3", 0.25], ["As", "2d", "2/3", "1/3", 0.25], ["O", "12i", 0.0159, 0.3558, 0.6322]]}}, "notes_on_the_results": {"notes": ["Through its 6 O, Cr shares corners with 6 Ti and 6 As. Through its 6 O, Ti shares edges with 3 As, and corners with 6 Cr. Through its 6 O, As shares edges with 3 Ti, and corners with 6 Cr.", "The TiO₂ in the mixture lies 8 meV per atom below its usual form, which is in space group P4_2/mnm (COD 9001681).", "Occupations of the d shells' natural orbitals, out of 1 for each spin, with U = 1 eV on Cr and 1.4 eV on Ti: Cr, majority 0.98 × 3, 0.28 × 2 and minority 0.22 × 2, 0.09, 0.07 × 2; Ti, 0.30 × 2, 0.16, 0.15 × 2 in both spins."]}, "run_times": {"relaxation_and_ground_state": ["The learned potential PET-OMat, first guess at the structure, which DFT may not use (18 atoms): 14 s on 4 vCPUs (AMD EPYC).", "r²SCAN+U single point, 7 runs (18 atoms): from 7 s (75 k-points, light settings) to 15 s (96 k-points, spin-polarised, light settings) on 4 vCPUs (AMD EPYC), summing to 84 s.", "r²SCAN+U single point, 7 runs (spin-polarised): from 11 s (18 atoms, 320 k-points) to 44 s (36 atoms, 160 k-points) on 16 vCPUs (AMD EPYC), summing to 2.7 min.", "r²SCAN+U relaxation (18 atoms, 75 k-points, spin-polarised, 6 steps): 13 s on 16 vCPUs (AMD EPYC).", "r²SCAN+U single point with band energies, 3 runs (36 atoms, 160 k-points, spin-polarised): from 53 s (bands at 25 k-points) to 64 s (bands at 74 k-points) on 16 vCPUs (AMD EPYC), summing to 2.9 min.", "Together these used 99 vCPU-minutes."]}}